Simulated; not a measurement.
{"formula": "Y4AuCSb", "space_group": "Cmcm", "property": "Bader charges", "method": {"name": "r²SCAN, with Bader's analysis of the density", "program": "our DFT code", "known_error": "In our tests on over 100 crystals, our DFT code's and VASP's mean charges of an element differed by 0.01 e in the median, and by about 0.3 e at most, in perchlorates, where our DFT code's match a calculation with all the electrons."}, "notes": ["A Bader charge is not an oxidation state: in a salt it's usually smaller, and in an alloy it also counts how the atoms share the space.", "Our own script averages the atoms' charges, and gives any maximum of the density on a bond between two like atoms of a non-metal or metalloid to those atoms.", "Electrons between the atoms, as in an electride, count as an atom's unless the density has a maximum there.", "The values leave out spin–orbit coupling."], "values": {"mean_charges_e": {"Y": 1.67, "Au": -2.4, "C": -2.28, "Sb": -2.0}, "mean_basin_volumes_Å3": {"Y": 17.0, "Au": 43.5, "C": 18.1, "Sb": 44.5}}, "structure": {"cell": {"a": 6.823, "b": 15.056, "c": 6.78}, "sites": [["Y", "4c", 0, 0.0745, 0.25], ["Y", "4c", 0, 0.4105, 0.25], ["Y", "8d", 0.25, 0.25, 0], ["Au", "4c", 0, 0.8822, 0.25], ["C", "4c", 0, 0.2501, 0.25], ["Sb", "4c", 0, 0.6126, 0.25]], "relaxed_in": "r²SCAN", "starting_structure": "a calculated one from the Alexandria database"}, "ground_state": {"method": "r²SCAN", "program": "our DFT code", "energy_above_hull_meV_per_atom": 40, "magnetic_order": "none"}, "run_times": {"this_property": ["Our DFT code, r²SCAN single point with Bader charges (14 atoms, 256 k-points): 17 s on 16 vCPUs (AMD EPYC)."]}}